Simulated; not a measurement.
{"formula": "Rh5AgGa4", "space_group": "P4/mmm", "property": "Bader charges", "method": {"name": "r²SCAN, with Bader's analysis of the density", "program": "our DFT code", "known_error": "In our tests on over 100 crystals, our DFT code's and VASP's mean charges of an element differed by 0.01 e in the median, and by about 0.3 e at most, in perchlorates, where our DFT code's match a calculation with all the electrons."}, "notes": ["Sites are numbered by element in the order of the structure's list, and are given only where an element's atoms differ by 0.05 e or more.", "A Bader charge is not an oxidation state: in a salt it's usually smaller, and in an alloy it also counts how the atoms share the space.", "Our own script averages the atoms' charges, and gives any maximum of the density on a bond between two like atoms of a non-metal or metalloid to those atoms.", "Electrons between the atoms, as in an electride, count as an atom's unless the density has a maximum there."], "structure": {"cell": {"a": 2.996, "c": 15.552}, "sites": [["Rh", "1a", 0, 0, 0], ["Rh", "2g", 0, 0, 0.1906], ["Rh", "2g", 0, 0, 0.3792], ["Ag", "1d", 0.5, 0.5, 0.5], ["Ga", "2h", 0.5, 0.5, 0.0978], ["Ga", "2h", 0.5, 0.5, 0.2943]], "relaxed_in": "r²SCAN", "starting_structure": "a calculated one from the Alexandria database"}, "values": {"mean_charges_e": {"Rh": -0.56, "Ag": 0.04, "Ga": 0.69}, "charges_of_unlike_sites_e": {"Rh1": -0.66, "Rh2": -0.64, "Rh3": -0.44}, "mean_basin_volumes_Å3": {"Rh": 16.2, "Ag": 16.0, "Ga": 10.6}}, "ground_state": {"method": "r²SCAN", "program": "our DFT code", "energy_above_hull_meV_per_atom": 2, "magnetic_order": "none"}, "run_times": {"this_property": ["Our DFT code, r²SCAN single point with Bader charges (10 atoms, 676 k-points): 29 s on 4 vCPUs (AMD EPYC)."]}}